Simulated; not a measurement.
{"formula": "CsN2F", "space_group": "C2/m", "property": "relaxed structure and formation energy", "method": {"name": "r²SCAN+rVV10", "program": "dft"}, "notes": ["The hull is built from a list of measured and predicted phases of these elements, in the same method. Most of those were relaxed by a learned potential and then loosely by DFT, which in a few left the potential's cell as it was.", "A label such as Cs1 counts that element's sites, in the structure's order.", "The formation energy is relative to bcc Cs, N₂ molecules and F₂ molecules.", "Our list of phases has no other structure of this formula, so none was compared.", "The gap in r²SCAN+rVV10 is typically 20 to 30% too narrow, by our tests."], "values": {"formation_energy_eV_per_atom": -1.406, "energy_above_hull_meV_per_atom": 76, "cohesive_energy_eV_per_atom": 4.22, "band_gap_eV": 3.58, "gap_is_direct": false, "least_direct_gap_eV": 3.6, "density_g_per_cm3": 3.14, "volume_Å3_per_atom": 23.77, "magnetic_order": "none", "dimensions_of_bonding": 3, "is_polar": false, "nearest_neighbours_Å": {"N–N": 1.09, "Cs–F": 2.88}, "neighbours": {"Cs1": "4 F at 2.88 Å and 6 N (2 at 3.50 and 4 at 3.66 Å) [2 more N at 3.91 Å]", "Cs2": "4 F at 2.88 Å and 6 N (2 at 3.42 and 4 at 3.74 Å) [6 more N at 4.15 to 4.18 Å]", "N1": "1 N at 1.09 Å and 3 Cs (1 at 3.42 and 2 at 3.74 Å)", "N2": "1 N at 1.09 Å and 3 Cs (1 at 3.50 and 2 at 3.66 Å)", "F": "4 Cs at 2.88 Å"}, "shortest_distances_of_other_pairs_Å": {"Cs–Cs": 3.97}, "lowest_mixture_of_other_formulas": [{"formula": "N2", "space_group": "P4_2/mnm", "share_of_atoms": 0.5, "formation_energy_eV_per_atom": -0.047, "structure_is_from": "the Materials Project"}, {"formula": "CsF", "space_group": "Fm-3m", "share_of_atoms": 0.5, "formation_energy_eV_per_atom": -2.919, "structure_is_from": "the Materials Project"}], "energy_above_that_mixture_meV_per_atom": 76}, "structure": {"cell": {"a": 11.688, "b": 3.971, "c": 8.196, "beta": 91.74}, "sites": [["Cs", "2a", 0, 0, 0], ["Cs", "2c", 0, 0, 0.5], ["N", "4i", 0.2582, 0, 0.3144], ["N", "4i", 0.2741, 0, 0.1836], ["F", "4i", 0.4685, 0, 0.7486]], "relaxed_in": "r²SCAN+rVV10", "before_relaxation": {"source": "a calculated one from the Alexandria database", "space_group": "P-1", "cell": {"a": 4.1, "b": 7.155, "c": 8.298, "alpha": 91.14, "beta": 90.07, "gamma": 105.87}, "sites": [["Cs", "1a", 0, 0, 0], ["Cs", "1b", 0, 0, 0.5], ["N", "2i", 0.241, 0.4792, 0.1896], ["N", "2i", 0.2691, 0.539, 0.3153], ["F", "2i", 0.4995, 0.9992, 0.7498]]}}, "notes_on_the_results": {"notes": ["DFT reaches this structure both by itself and after a learned potential has taken the relaxation's first steps. No distortion of lower symmetry was looked for, except any that an order of spins or orbitals brings, so the crystal may be unstable against one.", "The crystal's relaxation began in space group P-1 with 8 atoms in the primitive cell, and ended within 0.03 Å of the higher symmetry of space group C2/m.", "No moments survive from a start with parallel spins.", "The band gap is indirect, from the zone-boundary point k = (0.5, 0.5, 0) to a point near k = (0, 0.51, 0.49). The least direct gap lies at a point near k = (0.04, 0.52, −0.01). Here k is in the reciprocal axes of the conventional cell."], "on_the_method": {"known_error": "On compounds with a large volume per atom in our tests, it missed measured formation enthalpies by 0.06 eV per atom and volumes by 1.7% on average. Its competing phases and elements may have used any of our builds. Put on one zero, their energies agreed within 0.13 meV per atom in nine of ten, but about one magnetic run in fifty ended in another state."}}, "run_times": {"relaxation_and_ground_state": ["The learned potential PET-MAD, first guess at the structure, which DFT may not use (8 atoms): 13 s on 4 vCPUs (Intel Xeon).", "r²SCAN+rVV10 single point, 2 runs (8 atoms, 48 k-points, spin-polarised): 21 to 22 s each on 4 vCPUs (Intel Xeon).", "r²SCAN+rVV10 relaxation, 4 runs (8 atoms): from 4 s (40 k-points, 6 steps) to 15 s (36 k-points, 8 steps) on 16 vCPUs, summing to 36 s.", "r²SCAN+rVV10 single point with band energies (8 atoms, 60 k-points, bands at 180 k-points): 7 s on 16 vCPUs (Intel Xeon).", "r²SCAN+rVV10 single point with band energies, 2 runs (8 atoms, 60 k-points): 10 s (bands at 61 k-points) and 13 s (bands at 45 k-points) on 4 vCPUs (Intel Xeon).", "Together these used 17 vCPU-minutes."]}}